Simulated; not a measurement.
{"formula": "NpCoC2", "space_group": "Amm2", "property": "relaxed structure and formation energy", "method": {"name": "r²SCAN", "program": "dft", "known_error": "On compounds of Pa to Cm in our tests, with or without rVV10, it missed over 50 measured formation enthalpies by 0.07 to 0.08 eV per atom and 147 volumes by 2.2% on average."}, "notes": ["A learned potential took the relaxation's first steps, and DFT finished it. No distortion of lower symmetry was looked for, except any that an order of spins or orbitals brings, so the crystal may be unstable against one.", "The values with spin–orbit coupling rest on a further run, with no atom moved and the spins started along c. All the others leave it out. With Pa to Cm we haven't tested the coupling's effect on the formation energy against measurement, and it can differ much between functionals and between programs.", "The hull is built from a list of measured and predicted phases of these elements, in the same method. Most of those were relaxed by a learned potential and then loosely by DFT, which in a few left the potential's cell as it was.", "In our tests the cohesive energies of 22 transition metals missed by 0.4 eV per atom on average, and a compound carries its elements' errors in proportion.", "In our tests the cohesive energies of Th to Cm missed by up to 1 eV per atom.", "The states at the Fermi level are averaged over about 0.1 eV.", "r²SCAN puts the magnetic metals Cr, Fe and Co too low in energy beside many of their compounds, so one that has been made can seem unstable, most of all where that element is among its competing phases. In our tests, the formation energies of CoSb, Co₂P, Zr₂Co, HfCo₂, FeGe, FeSi and Cr₃Si lay about 0.1 to 0.2 eV per atom above measured ones, but those of Pt's alloys with Cr or Fe (CrPt₃, FePt, FePt₃ and Fe₃Pt) lay about as far below.", "A partly filled 5f shell has several states in r²SCAN, and a calculation can end in one that is up to 0.1 eV per atom above the lowest, with another gap and another ranking of the magnetic orders. In our tests, r²SCAN's volumes for metals with moments on uranium, plutonium or americium ran from 6% too small to 15% too large.", "The moments on neptunium are the spins alone, without the orbital moment, which opposes the spin and is usually as large or larger. The real moments on neptunium, and their order, may be quite different, and in many such metals they vanish.", "Neptunium has no stable isotope, so this crystal is radioactive.", "DFT can miss strong correlation in the 5f bands of neptunium, so the real states at the Fermi level may be quite different.", "r²SCAN can give a metal moments that are too large, or that the real one lacks, and can choose the wrong order."], "caution": "Some of these results are doubtful; see the notes after them.", "structure": {"cell": {"a": 3.666, "b": 4.434, "c": 6.099}, "sites": [["Np", "2a", 0, 0, 0], ["Co", "2b", 0.5, 0, 0.3963], ["C", "4e", 0.5, 0.1571, 0.6973]], "relaxed_in": "r²SCAN", "before_relaxation": {"source": "a calculated one, made by putting other elements into a structure from the Materials Project or the Crystallography Open Database and relaxing it with the learned potential PET-OMat", "left_out_as_compressed": true, "compared_with": "the relaxed cell, which is over 3% larger"}}, "values": {"formation_energy_eV_per_atom": -0.225, "energy_above_hull_meV_per_atom": 0, "cohesive_energy_eV_per_atom": 6.3, "band_gap_eV": 0.0, "states_at_fermi_level_per_eV_per_atom": 0.4, "unenhanced_sommerfeld_coefficient_mJ_per_K2_per_mol_of_atoms": 0.94, "density_g_per_cm3": 10.72, "volume_Å3_per_atom": 12.39, "magnetic_order": "antiferromagnetic", "kind_of_order_is_decided_in_this_method": false, "net_moment_μB_per_formula_unit": 0.0, "formation_energy_with_spin_orbit_eV_per_atom": -0.205, "band_gap_with_spin_orbit_eV": 0.0, "states_at_fermi_level_with_spin_orbit_per_eV_per_atom": 0.51, "dimensions_of_bonding": 3, "is_polar": true, "nearest_neighbours_Å": {"C–C": 1.39, "Co–C": 1.95, "Np–C": 2.67}, "neighbours": {"Np": "8 C (4 at 2.67 and 4 at 2.69 Å) and 6 Co (4 at 2.95 and 2 at 3.03 Å)", "Co": "4 C (2 at 1.95 and 2 at 1.96 Å) and 6 Np (4 at 2.95 and 2 at 3.03 Å)", "C": "1 C at 1.39 Å, 2 Co at 1.95 and 1.96 Å and 4 Np (2 at 2.67 and 2 at 2.69 Å)"}, "shortest_distances_of_other_pairs_Å": {"Np–Np": 3.67, "Co–Co": 3.67}, "lowest_mixture_of_other_formulas": [{"formula": "NpC2", "space_group": "I4/mmm", "share_of_atoms": 0.75, "formation_energy_eV_per_atom": -0.256, "structure_is_by_analogy": true}, {"formula": "Co", "share_of_atoms": 0.25}], "energy_above_that_mixture_meV_per_atom": -33}, "notes_on_the_results": {"notes": ["Through its 8 C, Np shares faces with 2 Np, edges with 4 Np and 8 Co, and corners with 8 Np. Through its 4 C, Co shares edges with 8 Np, and corners with 4 Co (Co–C–Co 149°).", "The formation energy is relative to α-Np, ferromagnetic fcc Co (lower in r²SCAN than its usual form) and graphite.", "Learned potentials relaxed some other structures of this formula and put them higher, and DFT didn't calculate them, so one may still be lower. The nearest is in space group P4/nmm, and is estimated to lie about 40 meV per atom higher.", "The relaxed crystal is itself among the listed phases, one built by analogy with a form of PuCoC₂.", "The magnetic order is undecided, since the lowest states are too close to rank with confidence."]}, "run_times": {"relaxation_and_ground_state": ["r²SCAN single point, 14 runs (spin-polarised): from 11 s (4 atoms, 180 k-points) to 4.8 min (16 atoms, 150 k-points, light settings) on 4 vCPUs, summing to 17 min.", "r²SCAN single point, 5 runs (spin-polarised): from 36 s to 4.5 min (both of those: 16 atoms, 160 k-points, light settings) on 16 vCPUs (Intel Xeon), summing to 9.2 min.", "r²SCAN relaxation, 5 runs (spin-polarised): from 56 s (4 atoms, 800 k-points, 9 steps) to 10 min (4 atoms, 4,536 k-points, 5 steps) on 16 vCPUs (Intel Xeon), summing to 25 min.", "r²SCAN single point with band energies (8 atoms, 2,268 k-points, bands at 370 k-points, spin-polarised): 3.2 min on 16 vCPUs (Intel Xeon).", "r²SCAN single point with density of states (8 atoms, 192 k-points, 1,536-point k-mesh for the density of states, spin-polarised): 36 s on 16 vCPUs (Intel Xeon).", "r²SCAN+SOC single point with density of states (8 atoms, 192 k-points, 1,536-point k-mesh for the density of states): 2.7 min on 16 vCPUs (Intel Xeon).", "Together these used 12 vCPU-hours."]}}